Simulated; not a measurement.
{"formula": "Y2AuSi2", "space_group": "P4/mbm", "property": "relaxed structure and formation energy", "method": {"name": "r²SCAN", "program": "our DFT code", "known_error": "On alloys and other crystals with few anions or none in our tests, it missed measured formation enthalpies by 0.05 eV per atom and volumes by 1.5% on average. Its competing phases and elements may have used any of our builds. Put on one zero, their energies agreed within 0.13 meV per atom in nine of ten, but about one magnetic run in fifty ended in another state."}, "notes": ["A learned potential took the relaxation's first steps, and DFT finished it. No distortion of lower symmetry was looked for, except any that an order of spins or orbitals brings, so the crystal may be unstable against one.", "The values with spin–orbit coupling rest on a further run, with no atom moved. All the others leave it out. In our tests on six compounds, our DFT code and VASP differed by 0.01 eV per atom on average in the coupling's effect on the formation energy.", "The hull is built from a list of measured and predicted phases of these elements, in the same method. Most of those were relaxed by a learned potential and then loosely by DFT, which in a few left the potential's cell as it was.", "In our tests the cohesive energies of 22 transition metals missed by 0.4 eV per atom on average, and a compound carries its elements' errors in proportion.", "The states at the Fermi level are averaged over about 0.1 eV.", "The formation energy is relative to hcp Y (ferromagnetic in r²SCAN, unlike the real metal; the moments lower that metal by about 40 meV per Y atom), fcc Au and diamond Si."], "structure": {"cell": {"a": 6.858, "c": 4.319}, "sites": [["Y", "4g", 0.1752, 0.6752, 0], ["Au", "2b", 0, 0, 0.5], ["Si", "4h", 0.3767, 0.8767, 0.5]], "relaxed_in": "r²SCAN", "before_relaxation": {"source": "a calculated one from the Alexandria database", "space_group": "P4/mbm", "cell": {"a": 6.9, "c": 4.306}, "sites": [["Y", "4g", 0.1751, 0.6751, 0], ["Au", "2b", 0, 0, 0.5], ["Si", "4h", 0.3762, 0.8762, 0.5]]}}, "values": {"formation_energy_eV_per_atom": -0.844, "energy_above_hull_meV_per_atom": 67, "cohesive_energy_eV_per_atom": 5.04, "band_gap_eV": 0.0, "states_at_fermi_level_per_eV_per_atom": 0.46, "unenhanced_sommerfeld_coefficient_mJ_per_K2_per_mol_of_atoms": 1.08, "density_g_per_cm3": 7.04, "volume_Å3_per_atom": 20.32, "magnetic_order": "none", "formation_energy_with_spin_orbit_eV_per_atom": -0.855, "band_gap_with_spin_orbit_eV": 0.0, "states_at_fermi_level_with_spin_orbit_per_eV_per_atom": 0.46, "dimensions_of_bonding": 3, "is_polar": false, "nearest_neighbours_Å": {"Si–Si": 2.39, "Au–Si": 2.72, "Y–Si": 2.91}, "neighbours": {"Y": "6 Si (2 at 2.91 and 4 at 3.00 Å), 4 Au at 3.33 Å and 5 Y (1 at 3.40 and 4 at 3.58 Å)", "Au": "4 Si at 2.72 Å and 8 Y at 3.33 Å", "Si": "1 Si at 2.39 Å, 2 Au at 2.72 Å and 6 Y (2 at 2.91 and 4 at 3.00 Å)"}, "lowest_mixture_of_other_formulas": [{"formula": "YAuSi", "space_group": "P6_3mc", "share_of_atoms": 0.6, "formation_energy_eV_per_atom": -0.918, "structure_is_from": "the Materials Project"}, {"formula": "YSi", "space_group": "Cmcm", "share_of_atoms": 0.4, "formation_energy_eV_per_atom": -0.9, "structure_is_from": "the Materials Project"}], "energy_above_that_mixture_meV_per_atom": 67}, "notes_on_the_results": {"notes": ["Another structure of this formula, one from Alexandria in space group C2/m, lies 24 meV per atom below the crystal. That structure has a formation energy of −0.868 eV per atom and 20.5 Å³ per atom, and is listed with 10 atoms in its primitive cell. On its own mesh of k-points, that structure's gap is zero in r²SCAN.", "No lower state came from starting with parallel or opposed spins."]}, "run_times": {"relaxation_and_ground_state": ["The learned potential PET-MAD, first guess at the structure, which DFT may not use (10 atoms): 14 s on 4 vCPUs (AMD EPYC).", "Our DFT code, r²SCAN single point, 9 runs (10 atoms): from 4 s (200 k-points, light settings) to 18 s (160 k-points, spin-polarised, light settings) on 4 vCPUs (AMD EPYC), summing to 93 s.", "Our DFT code, r²SCAN single point, 3 runs (20 atoms, 100 k-points, spin-polarised, light settings): 9 to 16 s each on 16 vCPUs (AMD EPYC), summing to 36 s.", "Our DFT code, r²SCAN relaxation (10 atoms, 180 k-points, 5 steps): 19 s on 4 vCPUs (AMD EPYC).", "Our DFT code, r²SCAN single point with band energies (10 atoms, 216 k-points, bands at 128 k-points): 10 s on 16 vCPUs (AMD EPYC).", "Our DFT code, r²SCAN single point with density of states (10 atoms, 108 k-points, 864-point k-mesh for the density of states): 12 s on 4 vCPUs (AMD EPYC).", "Our DFT code, r²SCAN+SOC single point with density of states (10 atoms, 108 k-points, 864-point k-mesh for the density of states): 23 s on 16 vCPUs (AMD EPYC).", "Together these used 28 vCPU-minutes."]}}